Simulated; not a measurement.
{"formula": "Ba2AlTaS6", "space_group": "R-3m", "property": "refractive index and optical absorption", "method": {"name": "r²SCAN by independent particles, moved to HSE06's gap, without excitons, local fields, phonons or spin–orbit coupling", "program": "dft", "known_error": "In our tests on 54 crystals with direct gaps over 1.2 eV, it missed the refractive index measured below the gap by 3% on average, while Abbe numbers were about a quarter too high, and absorption near the edge was often only half the measured."}, "notes": ["The onsets share the error of HSE06's gap. In our tests on 150 semiconductors to which it gave 1 to 4 eV, HSE06 missed the measured gap by 0.3 eV on average, and was up to about 1 eV too narrow in ionic ones."], "caution": "Some of these results are doubtful; see the notes after them.", "structure": {"cell": {"a": 6.841, "c": 34.133}, "sites": [["Ba", "6c", 0, 0, 0.1237], ["Ba", "6c", 0, 0, 0.2923], ["Al", "3a", 0, 0, 0], ["Al", "3b", 0, 0, 0.5], ["Ta", "6c", 0, 0, 0.414], ["S", "18h", 0.163, 0.837, 0.4579], ["S", "18h", 0.1642, 0.8358, 0.0405]], "relaxed_in": "r²SCAN", "starting_structure": "a calculated one from the Alexandria database"}, "values": {"refractive_index_at_long_wavelengths": 2.87, "electronic_permittivity": 8.26, "refractive_index_at_589_nm": 3.83, "refractive_index_at_589_nm_by_polarisation": {"across c": 3.65, "along c": 4.16}, "birefringence_at_long_wavelengths": 0.151, "birefringence_at_589_nm": 0.505, "abbe_number": null, "onset_of_direct_absorption_at_1_per_μm_eV": 1.83, "onset_above_band_gap_eV": 0.61, "onset_of_direct_absorption_at_10_per_μm_eV": 2.13, "direct_absorption_at_589_nm_per_μm": 8.6, "efficiency_of_an_ideal_solar_cell_0.5_μm_thick_by_direct_absorption_percent": 16.2}, "ground_state": {"method": "r²SCAN", "program": "dft", "energy_above_hull_meV_per_atom": 88, "magnetic_order": "none"}, "notes_on_the_results": {"notes": ["Every transition is moved up by 0.48 eV, which makes the least direct gap 1.22 eV, as in HSE06. That is also its band gap.", "The transition across r²SCAN's least direct gap, at Γ, is forbidden or nearly so: its Kane energy 2|p|²/m is under 0.01 eV. The first transition at that point whose mean Kane energy is 1 eV or more lies 0.67 eV higher.", "Direct absorption that is under 1 per μm, but can still matter in a thick piece, begins at the least direct gap of 1.22 eV.", "The polarisations' onsets lie close together: their spread, from where one reaches 1 per μm to where all do, is 0.07 eV.", "Up to 8 eV, the mean ε₂, smoothed by 0.1 eV, has peaks of 12 at 2.6 eV and 7.7 at 6.3 eV.", "Light of 589 nm lies above the direct gap, so the index there is the real part of a complex one, which we haven't tested and which can change fast with the wavelength. The mean index rises by 0.4076 from 656 to 486 nm, for an Abbe number of 7.0, which doesn't count, since the crystal absorbs at or near those wavelengths.", "Sunlight (AM1.5G) offers 38.9 mA/cm² above the band gap of 1.22 eV, of which a film 500 nm thick on a mirror, with no reflection at its front, absorbs 19.4. With only the radiative loss of a perfect absorber with that gap, a film's efficiency would be 16.2%.", "The remaining notes are on the crystal's structure and ground state.", "At its size, the gap in r²SCAN is typically 20 to 40% too narrow, by our tests, and can be under half the real one."]}, "run_times": {"this_property": ["HSE06 single point, 2 runs (20 atoms, 32 k-points): 22 to 23 s each on 16 vCPUs (AMD EPYC).", "r²SCAN single point with independent-particle optics (20 atoms, 75 k-points, 188 bands, k·p interpolation between the k-points): 74 s on 4 vCPUs (AMD EPYC).", "r²SCAN single point with independent-particle optics (20 atoms, 75 k-points, 1 k-point for the optics, 60 empty bands): 26 s on 4 vCPUs (AMD EPYC).", "Together these used 19 vCPU-minutes."]}}